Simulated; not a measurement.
{"material": "amorphous SiO₂/largely crystalline HfO₂ with an oxide layer of 75% Tc and 25% Nb", "family": "dipole layers between amorphous silica and largely crystalline hafnia", "design": {"dopant": "Nb", "codopant": "Tc", "share": 75}, "added_cations_1e14_per_cm2": {"Nb": 1.81, "Tc": 5.44}, "method": "Learned potentials made this structure. NEP89 quenched the two films, and PET-MAD relaxed them, and then, with every mass set to 25 u, melted the middle of the stack at 5000 K, held it at 3200 K for 4.5 ps, cooled it to 1400 K in 9 ps and then to 100 K, and relaxed it. r²SCAN at 500 eV (PAW, Γ point, dipole correction) then relaxed it for up to 12 steps, towards 0.12 eV/Å. Atoms tagged 0 stayed where the potentials put them, and those tagged 2 moved as one body. The undoped stacks' and crystalline oxides' values were calculated beforehand in the DFT code, with the same PAW files. A threshold shift is the vacuum step of a blank, which is the same stack with a layer of HfO₂, less this stack's. In trials with Tc alone, no chain of bonds joined the silica to the hafnia in 8 of 11 cells. The shift of such a cell is that of two separate faces with the oxide between them, and not of a bonded gate stack.", "check_against_measurements": "This method missed its check: for six elements, differences between mean shifts were 0.32 V off, where 0.25 was allowed and predicting no change gives 0.44. That supports a large change's direction, and not its size. The other quantities are unchecked. No measured shift was compared for Nb. No measured shift was compared for Tc.", "limits": "There is no silicon channel, gate metal or fixed charge, and the layer was put at the interface by hand. The potentials have no explicit long-range electrostatics. PET-MAD's energies favour large dipoles more than r²SCAN's do, so it probably exaggerates differences between layers. The slab's free faces can set its gap. The melt's height is fixed by an assumed volume for each oxide, which the added thickness mostly repeats.", "note": "This is one small glass. Its step scatters from glass to glass by 0.6 to 1.2 V, depending on the layer, so only the mean of many is a prediction. A state's shares are as the DFT code divides it among the atoms, and another division would give other shares.", "zero_of_the_shifts": "The blank only adds HfO₂ to HfO₂, which should shift nothing, yet its vacuum step lies 0.26 ± 0.05 V from that of the stack with no layer, for an unknown cause. So the zero of these shifts is unsure by about that much, and those from the blank were mostly more negative than the measured ones.", "left_out_of_the_mean_because": "the gap was under 0.2 eV", "r2SCAN": {"vacuum_step_hafnia_less_silica_eV": -2.438, "slab_gap_eV": 0.037, "highest_filled_state_shares": {"O": 0.43, "Si": 0.01, "Hf": 0.0, "Tc": 0.53, "Nb": 0.03}, "lowest_empty_state_shares": {"O": 0.61, "Si": 0.02, "Hf": 0.0, "Tc": 0.37, "Nb": 0.0}, "threshold_shift_V": 1.172, "largest_force_left_eV_per_angstrom": 0.519, "dopants": {"Nb": {"effective_coordination_number": 3.92, "oxygen_bond_angstrom": 1.883, "share_of_its_oxygens_on_Si": 0.0, "share_of_its_oxygens_on_Hf": 0.44}, "Tc": {"effective_coordination_number": 3.86, "oxygen_bond_angstrom": 1.733, "share_of_its_oxygens_on_Si": 0.21, "share_of_its_oxygens_on_Hf": 0.12}}, "Si_O_Si_bridges": 44, "oxygens_on_one_Si": 8, "O_O_bonds": 1}, "structure_from_the_learned_potentials": {"cell_angstrom": [10.5, 10.5, 32.0], "elements": "O O Si O O O O O O Si Si O Si Si Si O O O Si O O O Si O O O Si Si O O Si O O O Si O Si O O Si O O O O O Si O Si O Si Si O O Si Si Si O O O O O Si O O O O Si Si O O O O Hf O O Hf Hf O O Hf O O O Hf O O O O O O O O O Hf O O O Hf Hf O O Hf O Hf O O Hf O Hf O Hf O O O Hf O Hf Hf O O O O O Hf Hf O Hf Hf Hf Hf O O O O O O Hf O O O O Hf O O O O O O O O O O O O O O O Tc Tc O Tc O O O O Tc O O O Nb Tc O Nb O O Tc O O", "tags": "0111101110000010111110111110000101101110001000100110001101101110110101012112212111112221121122221122211112222121211112222211211211111122112222221111111111111111111111111111111111", "positions_angstrom": [[4.499, 5.243, 8.254], [1.871, 2.548, 9.999], [6.786, 4.093, 11.612], [8.411, 4.007, 11.652], [4.568, 7.517, 12.734], [5.368, 9.921, 8.084], [6.233, 3.876, 18.518], [10.064, 9.903, 7.118], [9.841, 6.741, 10.944], [0.792, 3.009, 8.904], [7.914, 2.068, 6.63], [8.447, 5.785, 8.763], [2.76, 0.124, 5.89], [0.438, 2.083, 6.12], [9.223, 7.025, 9.45], [2.792, 8.955, 5.476], [1.506, 5.676, 11.932], [10.433, 7.699, 8.619], [0.648, 7.056, 11.858], [8.039, 8.193, 9.444], [0.765, 10.065, 9.566], [0.823, 3.657, 5.735], [5.844, 6.902, 11.885], [5.968, 0.976, 10.116], [8.815, 9.431, 9.619], [8.346, 1.47, 11.065], [1.619, 2.056, 11.53], [3.788, 9.513, 8.277], [1.086, 4.467, 8.185], [6.609, 2.054, 5.625], [2.963, 7.455, 6.307], [5.407, 6.746, 10.339], [4.731, 3.863, 6.0], [6.258, 2.645, 12.164], [4.917, 5.271, 9.798], [4.02, 1.155, 5.471], [2.787, 4.705, 12.116], [1.555, 8.32, 11.39], [7.056, 7.945, 12.119], [8.201, 5.135, 7.306], [9.337, 1.757, 5.877], [6.716, 5.608, 6.737], [0.089, 2.349, 12.006], [8.079, 3.522, 7.334], [2.84, 0.066, 7.509], [6.01, 0.874, 8.499], [6.164, 4.26, 10.111], [5.057, 2.26, 6.157], [9.622, 5.495, 6.536], [9.311, 2.758, 11.102], [6.8, 1.261, 11.46], [3.342, 8.028, 7.784], [1.396, 0.926, 5.429], [5.08, 5.308, 6.725], [1.929, 9.718, 10.611], [9.62, 7.974, 14.45], [7.493, 1.018, 7.82], [2.003, 0.491, 11.664], [0.293, 10.21, 20.918], [1.676, 6.366, 6.324], [3.712, 4.872, 10.817], [7.216, 9.16, 13.174], [9.859, 3.149, 9.651], [4.261, 6.503, 5.926], [3.367, 9.581, 9.871], [0.165, 7.405, 13.385], [0.707, 5.04, 6.673], [10.176, 9.352, 8.56], [0.707, 1.94, 7.702], [2.492, 3.126, 12.382], [5.08, 1.998, 7.77], [6.733, 0.053, 12.541], [9.039, 4.709, 25.032], [5.539, 7.539, 22.698], [0.313, 4.503, 21.424], [3.788, 2.122, 26.137], [7.288, 2.123, 26.139], [4.664, 9.748, 16.384], [5.537, 6.071, 26.512], [2.047, 8.904, 21.286], [1.834, 2.189, 22.16], [5.485, 4.986, 22.915], [8.998, 10.186, 22.867], [9.052, 8.853, 21.128], [0.284, 8.845, 24.756], [9.04, 3.266, 26.561], [3.787, 8.844, 24.753], [3.863, 2.571, 20.795], [6.768, 6.754, 17.015], [3.791, 6.123, 24.553], [3.348, 5.144, 16.484], [2.034, 7.516, 22.774], [7.282, 8.843, 24.754], [9.032, 9.957, 25.039], [7.285, 6.124, 24.553], [9.033, 0.823, 26.511], [2.209, 4.984, 22.845], [0.31, 6.3, 22.454], [5.535, 9.961, 25.042], [7.292, 3.594, 24.745], [2.037, 3.264, 26.555], [0.252, 0.963, 22.458], [5.57, 10.234, 22.827], [5.477, 3.781, 21.265], [7.066, 2.419, 20.62], [0.288, 6.125, 24.552], [5.54, 4.711, 25.03], [5.536, 0.826, 26.518], [0.284, 7.368, 26.142], [8.756, 4.766, 16.896], [3.786, 7.369, 26.142], [2.038, 10.222, 22.901], [9.032, 8.512, 26.566], [7.345, 9.505, 16.948], [8.902, 3.937, 21.1], [7.283, 7.771, 20.892], [7.278, 6.42, 22.454], [0.286, 2.121, 26.136], [2.035, 6.069, 26.508], [3.79, 3.593, 24.743], [2.036, 0.822, 26.509], [0.284, 0.874, 24.552], [3.892, 5.093, 20.876], [7.28, 1.038, 22.361], [7.282, 7.368, 26.143], [5.965, 1.049, 18.222], [2.242, 3.883, 21.021], [2.035, 9.956, 25.037], [5.528, 8.932, 21.187], [3.799, 6.417, 22.458], [2.894, 2.743, 15.308], [9.123, 2.187, 22.168], [9.09, 3.146, 19.126], [8.563, 6.737, 14.8], [3.793, 0.874, 24.554], [2.035, 8.512, 26.564], [3.767, 1.146, 22.331], [3.749, 7.801, 20.913], [7.283, 0.874, 24.555], [0.288, 3.594, 24.741], [5.533, 8.515, 26.571], [2.039, 4.708, 25.03], [9.036, 6.071, 26.51], [5.538, 3.268, 26.556], [0.392, 7.669, 20.905], [3.512, 7.585, 15.305], [9.335, 8.587, 18.872], [1.632, 8.815, 18.394], [5.575, 2.257, 22.63], [1.025, 4.748, 15.091], [7.334, 10.238, 20.857], [10.089, 1.281, 14.924], [3.531, 9.939, 13.759], [7.16, 4.976, 21.009], [8.715, 9.152, 13.786], [6.546, 4.726, 15.211], [9.413, 5.567, 19.672], [9.876, 1.539, 16.561], [4.348, 8.577, 14.253], [10.29, 8.481, 15.831], [0.13, 8.46, 17.719], [8.16, 1.883, 16.914], [10.363, 0.124, 17.438], [9.079, 7.492, 22.64], [0.263, 2.938, 17.036], [2.682, 4.401, 15.137], [0.267, 6.584, 17.634], [5.477, 8.873, 18.953], [3.764, 10.262, 20.934], [7.284, 2.516, 18.683], [7.62, 5.738, 15.995], [6.203, 8.8, 14.424], [10.363, 4.85, 18.346], [1.436, 4.254, 19.141], [6.305, 5.424, 12.431], [5.848, 9.884, 17.606], [8.917, 5.012, 22.909], [3.466, 5.081, 13.582]]}, "structure_after_r2SCAN": {"cell_angstrom": [10.5, 10.5, 32.0], "elements": "O O Si O O O O O O Si Si O Si Si Si O O O Si O O O Si O O O Si Si O O Si O O O Si O Si O O Si O O O O O Si O Si O Si Si O O Si Si Si O O O O O Si O O O O Si Si O O O O Hf O O Hf Hf O O Hf O O O Hf O O O O O O O O O Hf O O O Hf Hf O O Hf O Hf O O Hf O Hf O Hf O O O Hf O Hf Hf O O O O O Hf Hf O Hf Hf Hf Hf O O O O O O Hf O O O O Hf O O O O O O O O O O O O O O O Tc Tc O Tc O O O O Tc O O O Nb Tc O Nb O O Tc O O", "tags": "0111101110000010111110111110000101101110001000100110001101101110110101012112212111112221121122221122211112222121211112222211211211111122112222221111111111111111111111111111111111", "positions_angstrom": [[4.499, 5.243, 8.254], [1.871, 2.548, 9.998], [6.812, 4.109, 11.586], [8.433, 4.012, 11.653], [4.549, 7.472, 12.654], [5.368, 9.921, 8.084], [6.837, 3.542, 17.591], [10.176, 9.898, 7.058], [9.94, 6.655, 10.901], [0.792, 3.009, 8.904], [7.914, 2.068, 6.63], [8.447, 5.785, 8.763], [2.76, 0.124, 5.89], [0.438, 2.083, 6.12], [9.284, 6.982, 9.443], [2.792, 8.955, 5.476], [1.601, 5.667, 12.02], [10.449, 7.679, 8.583], [0.709, 7.024, 11.853], [8.108, 8.18, 9.496], [0.763, 10.017, 9.566], [0.823, 3.657, 5.735], [5.853, 6.92, 11.808], [5.967, 0.992, 10.112], [8.766, 9.446, 9.396], [8.351, 1.478, 11.062], [1.627, 2.047, 11.527], [3.788, 9.513, 8.277], [1.086, 4.467, 8.185], [6.609, 2.054, 5.625], [2.963, 7.455, 6.307], [5.4, 6.744, 10.274], [4.731, 3.863, 6.0], [6.268, 2.672, 12.149], [4.935, 5.25, 9.786], [4.02, 1.155, 5.471], [2.857, 4.656, 12.14], [1.602, 8.288, 11.374], [7.046, 7.986, 11.999], [8.201, 5.135, 7.306], [9.337, 1.757, 5.877], [6.716, 5.608, 6.737], [0.103, 2.363, 12.005], [8.079, 3.522, 7.334], [2.84, 0.066, 7.509], [6.01, 0.874, 8.499], [6.201, 4.26, 10.078], [5.057, 2.26, 6.157], [9.622, 5.495, 6.536], [9.322, 2.76, 11.102], [6.802, 1.284, 11.453], [3.342, 8.028, 7.784], [1.396, 0.926, 5.429], [5.08, 5.308, 6.725], [1.94, 9.699, 10.609], [9.608, 7.96, 14.41], [7.493, 1.018, 7.82], [1.993, 0.479, 11.646], [0.297, 9.95, 20.485], [1.676, 6.366, 6.324], [3.753, 4.824, 10.821], [7.187, 9.152, 13.111], [9.862, 3.145, 9.646], [4.261, 6.503, 5.926], [3.373, 9.585, 9.864], [0.152, 7.403, 13.336], [0.707, 5.04, 6.673], [10.242, 9.324, 8.491], [0.707, 1.94, 7.702], [2.52, 3.09, 12.394], [5.08, 1.998, 7.77], [6.732, 0.079, 12.533], [9.068, 4.457, 24.581], [5.566, 7.268, 22.282], [0.358, 4.302, 20.919], [3.816, 1.87, 25.686], [7.316, 1.871, 25.688], [4.51, 9.444, 16.12], [5.565, 5.82, 26.061], [2.07, 8.641, 20.75], [1.84, 1.931, 21.693], [5.537, 4.732, 22.482], [9.014, 9.943, 22.431], [9.064, 8.603, 20.728], [0.312, 8.594, 24.305], [9.069, 3.015, 26.11], [3.816, 8.593, 24.302], [3.908, 2.306, 20.396], [6.997, 6.289, 16.99], [3.82, 5.871, 24.102], [4.381, 4.98, 16.4], [2.047, 7.252, 22.264], [7.31, 8.592, 24.303], [9.061, 9.706, 24.588], [7.314, 5.873, 24.102], [9.062, 0.571, 26.06], [2.234, 4.718, 22.411], [0.331, 6.048, 22.0], [5.564, 9.71, 24.591], [7.321, 3.343, 24.294], [2.065, 3.013, 26.104], [0.277, 0.707, 22.005], [5.59, 9.984, 22.386], [5.521, 3.504, 20.871], [7.042, 2.187, 20.096], [0.316, 5.874, 24.101], [5.569, 4.459, 24.579], [5.565, 0.574, 26.067], [0.313, 7.116, 25.691], [9.139, 4.464, 16.299], [3.815, 7.117, 25.691], [2.069, 9.966, 22.429], [9.06, 8.261, 26.115], [7.266, 9.068, 16.614], [8.966, 3.682, 20.557], [7.307, 7.513, 20.482], [7.313, 6.136, 22.006], [0.314, 1.87, 25.685], [2.064, 5.818, 26.057], [3.818, 3.342, 24.292], [2.064, 0.571, 26.058], [0.312, 0.622, 24.101], [3.945, 4.823, 20.451], [7.322, 0.806, 21.897], [7.311, 7.117, 25.692], [6.011, 0.721, 17.784], [2.285, 3.622, 20.584], [2.064, 9.705, 24.586], [5.553, 8.656, 20.791], [3.82, 6.161, 22.01], [3.455, 2.708, 15.293], [9.145, 1.929, 21.669], [9.29, 2.575, 18.734], [8.546, 6.709, 14.73], [3.822, 0.622, 24.104], [2.064, 8.26, 26.114], [3.784, 0.867, 21.886], [3.801, 7.537, 20.482], [7.312, 0.623, 24.104], [0.316, 3.343, 24.29], [5.561, 8.264, 26.12], [2.068, 4.457, 24.579], [9.065, 5.82, 26.059], [5.567, 3.017, 26.106], [0.356, 7.393, 20.444], [3.461, 7.276, 15.13], [9.293, 8.427, 18.495], [1.861, 8.514, 18.327], [5.628, 1.996, 22.215], [1.72, 4.76, 15.758], [7.353, 9.999, 20.408], [10.66, 0.675, 14.783], [3.322, 9.726, 13.719], [7.199, 4.705, 20.538], [8.672, 9.128, 13.756], [6.721, 4.524, 14.856], [9.446, 5.093, 19.011], [10.233, 1.14, 16.322], [4.257, 8.445, 14.215], [10.319, 8.471, 15.76], [0.286, 8.311, 17.632], [8.464, 1.236, 16.491], [10.822, -0.014, 17.472], [9.1, 7.229, 22.232], [0.458, 2.672, 16.596], [3.307, 4.375, 15.273], [0.458, 6.446, 17.403], [5.462, 8.539, 18.596], [3.8, 10.006, 20.481], [7.542, 2.083, 18.191], [7.77, 5.439, 15.783], [6.118, 8.745, 14.286], [10.646, 4.633, 17.761], [1.62, 3.973, 18.682], [6.338, 5.461, 12.366], [5.807, 9.558, 17.261], [8.955, 4.732, 22.426], [3.644, 4.994, 13.57]]}, "run_times": ["melt and quench of 2 cells with the learned potential PET-MAD, 64 runs (178 atoms): 2,289 to 5,426 s each on 4 vCPUs (AMD EPYC, Intel Xeon).", "r²SCAN relaxation, 127 runs (178 atoms): 216 to 880 s each on 16 vCPUs (AMD EPYC, Intel Xeon).", "HSE06 single point, 4 runs (178 atoms): 954 to 1,669 s each on 16 vCPUs (AMD EPYC, Intel Xeon)."]}